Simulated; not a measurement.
{"formula": "Sr8N4F3", "space_group": "C2/m", "property": "refractive index and optical absorption", "method": {"name": "r²SCAN by independent particles, moved to HSE06's gap, without excitons, local fields, phonons or spin–orbit coupling", "program": "dft", "known_error": "Our tests don't cover a spectrum that fails its checks."}, "notes": ["The remaining notes are on the crystal's structure and ground state.", "r²SCAN can choose the wrong magnetic order, or give one to a crystal that really has none."], "caution": "Some of these results are doubtful; see the notes after them.", "values": {"refractive_index_at_589_nm": null, "onset_of_direct_absorption_at_1_per_μm_eV": null}, "structure": {"cell": {"a": 10.597, "b": 10.842, "c": 7.515, "beta": 134.79}, "sites": [["Sr", "4g", 0, 0.236, 0], ["Sr", "4h", 0, 0.2381, 0.5], ["Sr", "4i", 0.2221, 0, 0.4681], ["Sr", "4i", 0.2397, 0, 0.9905], ["N", "2a", 0, 0, 0], ["N", "2c", 0, 0, 0.5], ["N", "4e", 0.25, 0.25, 0], ["F", "2d", 0, 0.5, 0.5], ["F", "4f", 0.25, 0.25, 0.5]], "relaxed_in": "r²SCAN", "starting_structure": "a calculated one from the Alexandria database"}, "ground_state": {"method": "r²SCAN", "program": "dft", "energy_above_hull_meV_per_atom": 83, "magnetic_order": "ferromagnetic", "kind_of_order_is_decided_in_this_method": false}, "notes_on_the_results": {"notes": ["The unshifted direct gap is under 0.15 eV. The dipoles grow as one over that gap, and a shift doesn't shrink them, so the absorption near the edge can be far too high. So none of the figures in these notes is given as a value.", "Optical spectrum by independent particles, in the DFT code with r²SCAN, without excitons, local fields, phonons or spin–orbit coupling. Every transition is moved up by 0.45 eV, which makes the least direct gap 0.52 eV, as in HSE06. The band gap in HSE06 is 0.34 eV, and without phonons nothing is absorbed between the two.", "The transition across r²SCAN's least direct gap, at Γ, is weak: its Kane energy 2|p|²/m is 0.74 eV, as a mean over polarisations. That is summed over the 3 transitions within about 0.03 eV of the lowest. The first one at that point whose mean Kane energy is 1 eV or more lies 1.15 eV higher.", "Averaged over polarisations, absorption reaches 1 per μm (10⁴ cm⁻¹) at 0.54 eV, which is 0.19 eV above the band gap of 0.34 eV, and 10 per μm at 1.93 eV. At 589 nm (2.10 eV) it is 15 per μm.", "The polarisations' onsets lie close together: their spread, from where one reaches 1 per μm to where all do, is 0.04 eV.", "Up to 8 eV, the mean ε₂, smoothed by 0.1 eV, has peaks of 1.5 at 0.7 eV and 4.4 at 3.2 eV.", "With the ions held, the mean permittivity is 6.31 in the static limit, for a long-wave index of 2.51 and a birefringence of 0.037. At 589 nm the mean refractive index is 2.56 (2.47 along b, 2.53 at 9° from a and 2.67 nearly perpendicular to the ab plane), with a birefringence of 0.200. That photon's energy lies above the direct gap, so the index there is the real part of a complex one, and can change fast with the wavelength. The mean index doesn't rise from 656 nm to 486, where it is 2.79 and 2.45, so it has no Abbe number.", "Sunlight (AM1.5G) offers 67.9 mA/cm² above the band gap of 0.34 eV, of which a film 500 nm thick on a mirror, with no reflection at its front, absorbs 60.7 by direct transitions. With only the radiative loss of a perfect absorber with that gap, the film's efficiency would be 6.1%.", "The shift exceeds the gap that it corrects, so the strength of the absorption near the edge is uncertain. In a magnet one shift for all transitions is crude, and those within an ion's own shell, which colour many such crystals, are missing.", "The remaining notes are on the crystal's structure and ground state.", "The magnetic order is undecided, since a rougher run with opposed spins, which are slight within the atomic spheres, ended near or below parallel spins and wasn't followed up.", "In r²SCAN, a gap as narrow as this crystal's is often half the real one, or less."]}, "run_times": {"this_property": ["HSE06 single point with band energies, 2 runs (15 atoms, 3×3×3 k-mesh, bands at 5 k-points, spin-polarised): 35 to 67 s each on 16 vCPUs.", "r²SCAN single point with independent-particle optics (15 atoms, 300 k-points, 150-point k-mesh for the optics, 160 bands, k·p interpolation between the k-points, spin-polarised): 72 s on 16 vCPUs (AMD EPYC).", "r²SCAN single point with independent-particle optics (15 atoms, 300 k-points, 1 k-point for the optics, 59 empty bands, spin-polarised): 64 s on 16 vCPUs (AMD EPYC).", "Together these used 63 vCPU-minutes."]}}